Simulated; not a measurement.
{"formula": "Rh2NbSn", "space_group": "I4/mmm", "property": "a calculation that gave no result", "of": {"calculation": "the spins' linear response", "settings": {"transition": "Curie", "functional": "r2SCAN"}}, "method": {"name": "the spins' linear response, for the crystal as relaxed in r²SCAN", "program": "dft"}, "caution": "The crystal's structure or ground state is in some doubt; see the notes after the results.", "structure": {"cell": {"a": 4.111, "c": 7.633}, "sites": [["Rh", "4d", 0, 0.5, 0.25], ["Nb", "2a", 0, 0, 0], ["Sn", "2b", 0, 0, 0.5]], "relaxed_in": "r²SCAN", "starting_structure": "a calculated one, made by putting other elements into a structure from the Materials Project or the Crystallography Open Database and relaxing it with the learned potential PET-OMat"}, "ground_state": {"method": "r²SCAN", "program": "dft", "energy_above_hull_meV_per_atom": 65, "magnetic_order": "ferromagnetic", "kind_of_order_is_decided_in_this_method": false}, "notes_on_the_results": {"notes": ["The calculation in r²SCAN gave no ordering temperature. In this calculation the moments die, so there is nothing to couple.", "The remaining notes are on the crystal's structure and ground state.", "The magnetic order is undecided, since the lowest states are too close to rank with confidence. DFT often gives a metal weak moments that the real one lacks, so this one's may not be real."]}, "run_times": {"this_calculation": ["r²SCAN single point (4 atoms, 245 k-points, spin-polarised, light settings): 6 s on 4 vCPUs (AMD EPYC)."]}}